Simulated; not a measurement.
{"formula": "NH4FeBr3", "space_group": "P1", "property": "a calculation that gave no result", "of": {"calculation": "the vibrations' shifts with pressure"}, "method": {"name": "the vibrations' shifts with pressure, for the crystal as relaxed in r²SCAN+U+rVV10 (U = 2.5 eV on Fe)", "program": "dft"}, "notes": ["The remaining notes are on the crystal's structure and ground state.", "In our tests on five chlorides and bromides, the gap in r²SCAN with a U was up to 1.5 eV too narrow.", "r²SCAN+U+rVV10 can choose the wrong magnetic order, or give one to a crystal that really has none.", "With a U, an order of the d orbitals can distort a crystal far more than it really does."], "structure": {"cell": {"a": 6.373, "b": 7.269, "c": 7.359, "alpha": 60.9, "beta": 85.46, "gamma": 83.7}, "sites": [["N", "1a", 0, 0, 0], ["N", "1a", 0.4675, 0.6527, 0.7014], ["H", "1a", 0.0056, 0.1304, 0.8542], ["H", "1a", 0.1313, 0.9839, 0.0795], ["H", "1a", 0.3206, 0.6157, 0.7711], ["H", "1a", 0.4704, 0.6623, 0.5568], ["H", "1a", 0.4975, 0.796, 0.6871], ["H", "1a", 0.5767, 0.5361, 0.7935], ["H", "1a", 0.868, 0.0213, 0.0796], ["H", "1a", 0.9936, 0.8648, 0.9881], ["Fe", "1a", 0.2465, 0.326, 0.3556], ["Fe", "1a", 0.7477, 0.3227, 0.3572], ["Br", "1a", 0.0045, 0.5195, 0.0212], ["Br", "1a", 0.0393, 0.0006, 0.4798], ["Br", "1a", 0.4572, 0.6535, 0.226], ["Br", "1a", 0.4917, 0.1315, 0.684], ["Br", "1a", 0.5459, 0.185, 0.1629], ["Br", "1a", 0.9493, 0.4705, 0.5417]], "relaxed_in": "r²SCAN+U+rVV10 (U = 2.5 eV on Fe)", "starting_structure": "a calculated one from the Materials Project"}, "ground_state": {"method": "r²SCAN+U+rVV10", "program": "dft", "energy_above_hull_meV_per_atom": 5, "magnetic_order": "antiferromagnetic"}, "notes_on_the_results": {"notes": ["It was stopped before it finished.", "The remaining notes are on the crystal's structure and ground state.", "The crystal's relaxation began in space group P6_3 with 18 atoms in the primitive cell, and didn't keep that symmetry."]}, "run_times": {"this_calculation": ["r²SCAN+U+rVV10 relaxation in a fixed cell, 11 runs (36 atoms, 72 k-points, spin-polarised): from 2.4 min (2 steps) to 8.8 min (7 steps) on 16 vCPUs (AMD EPYC), summing to 51 min.", "r²SCAN+U+rVV10 finite-difference Γ-point phonons with their ground state, unfinished (36 atoms, 16 k-points, spin-polarised): 5.0 h on 16 vCPUs (Intel Xeon).", "Together these used 94 vCPU-hours."]}}